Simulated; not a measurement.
{"formula": "C8H7CuO2S", "space_group": "Pc", "property": "Seebeck coefficient against doping and temperature", "of": {"carriers": "electrons"}, "method": {"name": "Boltzmann equation at a constant relaxation time, on HSE06's bands with spin–orbit coupling, as our own script fitted them to its levels and r²SCAN's", "program": "The DFT code and BoltzTraP2 26.3.1", "known_error": "In our only tests with gaps over 1 eV in r²SCAN, on three oxides and TiCoSb, whose gaps reach 2.2 eV, it fell short of all 14 measured coefficients, typically by a third. Our checks add no k-points between the lines that a note describes, so a value can occasionally be off by several times what they show, above all where many bands cross near an edge, as in a supercell."}, "notes": ["Each mass is that of one parabolic band with as many electrons and the same conductivity or Seebeck coefficient.", "While one sign of carrier conducts, the coefficient depends on how the relaxation time changes with energy, and not on its length. The second set of values has scattering in proportion to the density of states, which in doped crystals missed measurements by more, nearly always falling short, and sometimes had the wrong sign.", "The highest power factor is sought among the dopings of 10¹⁷ to 10²¹ per cm³ that give the coefficient the carriers' own sign, and leave the Fermi level within 0.5 eV of the gap.", "Doping only moves the Fermi level in the static crystal's bands, which is crude at 10²¹ per cm³. Phonon drag and polarons are left out, and whether the crystal can be so doped or so heated isn't calculated.", "The remaining notes are on the crystal's structure and ground state.", "r²SCAN+rVV10 puts Cu's and Ag's filled d levels too high, so such a compound's gap is typically 0.6 to 1.1 eV too narrow, and can close."], "caution": "Some of these results are doubtful; see the notes after them.", "structure": {"cell": {"a": 3.854, "b": 19.069, "c": 6.259, "beta": 125.39}, "sites": [["Cu", "2a", 0.0205, 0.0213, 0.0108], ["H", "2a", 0.0019, 0.4349, -0.0034], ["H", "2a", 0.1183, 0.2447, 0.2334], ["H", "2a", 0.2067, 0.3063, 0.9194], ["H", "2a", 0.2166, 0.1196, 0.3698], ["H", "2a", 0.3374, 0.4658, 0.3279], ["H", "2a", 0.3027, 0.1809, 0.0571], ["H", "2a", 0.7758, 0.4638, 0.1631], ["C", "2a", 0.0458, 0.438, 0.1842], ["C", "2a", 0.1104, 0.3577, 0.4913], ["C", "2a", 0.1585, 0.2829, 0.5677], ["C", "2a", 0.1601, 0.2302, 0.4137], ["C", "2a", 0.208, 0.2652, 0.8002], ["C", "2a", 0.2129, 0.1606, 0.4896], ["C", "2a", 0.2602, 0.1956, 0.8765], ["C", "2a", 0.2657, 0.1432, 0.723], ["O", "2a", 0.0763, 0.3664, 0.2674], ["O", "2a", 0.1032, 0.4057, 0.6163], ["S", "2a", 0.3613, 0.0554, 0.8407]], "relaxed_in": "r²SCAN+rVV10", "starting_structure": "a measured one from the Crystallography Open Database"}, "values": {"net_doping_per_cm3": [1e+18, 1e+19, 1e+20, 1e+21], "seebeck_coefficient_microvolt_per_K": {"300 K": [-509, -311, -126, -49], "600 K": [-614, -416, -228, -88], "900 K": [-688, -490, -296, -128]}, "seebeck_coefficient_with_scattering_by_density_of_states_microvolt_per_K": {"300 K": [-490, -292, -90, 48], "600 K": [-554, -355, -158, 20], "900 K": [-613, -415, -218, -38]}, "seebeck_coefficient_by_axis_microvolt_per_K": {"best conducting": {"300 K": [-508, -310, -124, -48], "600 K": [-612, -414, -226, -84], "900 K": [-685, -487, -293, -125]}, "second": {"300 K": [-507, -309, -122, -48], "600 K": [-608, -411, -222, -88], "900 K": [-684, -486, -293, -128]}, "third": {"300 K": [null, null, null, null], "600 K": [null, null, null, null], "900 K": [null, null, null, null]}}, "conductivity_over_relaxation_time_1e18_per_ohm_m_s": {"300 K": [0.023, 0.23, 2.1, 9.6], "600 K": [0.015, 0.15, 1.3, 7.4], "900 K": [0.0091, 0.09, 0.86, 5.8]}, "conductivity_over_relaxation_time_by_axis_1e18_per_ohm_m_s": {"best conducting": {"300 K": [0.048, 0.48, 4.4, 20], "600 K": [0.031, 0.31, 2.8, 15], "900 K": [0.019, 0.19, 1.8, 12]}, "second": {"300 K": [0.02, 0.19, 1.8, 7.0], "600 K": [0.012, 0.12, 1.1, 5.8], "900 K": [0.0075, 0.074, 0.7, 4.6]}, "third": {"300 K": [null, null, null, null], "600 K": [null, null, null, null], "900 K": [null, null, null, null]}}, "fermi_level_above_the_conduction_band_bottom_eV": {"300 K": [-0.1, -0.04, 0.04, 0.18], "600 K": [-0.26, -0.14, -0.01, 0.15], "900 K": [-0.46, -0.28, -0.1, 0.11]}, "conductivity_mass_in_electron_masses": {"300 K": [1.2, 1.3, 1.4, 2.9], "600 K": [1.9, 1.9, 2.1, 3.8], "900 K": [3.1, 3.1, 3.3, 4.9]}, "seebeck_mass_in_electron_masses": {"300 K": [1.1, 1.1, 1.0, 1.6], "600 K": [1.3, 1.3, 1.3, 1.5], "900 K": [1.5, 1.5, 1.5, 1.6]}, "highest_power_factor_over_relaxation_time_1e10_W_per_m_K2_s": {"300 K": 3.4, "600 K": 7.8, "900 K": 11}, "doping_at_that_power_factor_per_cm3": {"300 K": 6e+19, "600 K": 3e+20, "900 K": 5e+20}, "seebeck_coefficient_at_that_power_factor_microvolt_per_K": {"300 K": -162, "600 K": -159, "900 K": -176}, "gap_of_these_bands_eV": 2.22}, "ground_state": {"method": "r²SCAN+rVV10", "program": "dft", "energy_above_hull_meV_per_atom": 202, "magnetic_order": "none"}, "notes_on_the_results": {"notes": ["The bands are r²SCAN's, corrected by a fit to HSE06's own levels at 38 k-points. Near the edges the fit misses a point that is left out of it by about 2 meV, on average.", "The bands have a gap of 2.22 eV, against a gap of 1.31 eV in r²SCAN with spin–orbit coupling.", "The sums count the calculated bands' states within 1.2 eV of the band edges, with BoltzTraP2's limit on the Fermi function's argument (fd._FD_XMAX) set to 60. For the second set, our script finds the mean squared velocity at each energy in bins of 0.005 meV, on up to eight randomly shifted k-meshes.", "BoltzTraP2 interpolated the bands from 1,197 k-points that symmetry leaves distinct, and misses further points near the edges by about 1 meV. The crystal's lattice planes lie up to 19.1 Å apart, so each k-point near a band edge was put on a line of 16 across the zone, at right angles to those planes. As a check, the sums were repeated with lines of half as many, and with a Fourier series that is smoother from one line to the next, each time with other random shifts. That changes the given tables of Seebeck coefficients and conductivities by 4% or less, with a coefficient's size taken as at least 86 μV/K and at most 500. Any that it changes by over 5%, or doesn't give, is null, as is an axis's coefficient wherever its conductivity is. So is any mass or power factor that rests on one, or itself changes by over 10%, or whose best doping isn't settled. The values along an axis are null wherever it conducts under 2% as well as the best, since the fit's errors of a few meV can exceed the bands' own dispersion along it.", "The values without an axis are for grains of all orientations side by side. In so low a symmetry the axes are the conductivity's principal ones, which are found anew at each doping and temperature. It can conduct under 5% as well along the third as it does at best, so the coefficient there is of little use.", "The remaining notes are on the crystal's structure and ground state.", "Its volume ends 6% smaller than in the measured structure from which it began. The calculation leaves out thermal and zero-point expansion."]}, "run_times": {"this_property": ["r²SCAN single point (38 atoms, 24 k-points): 30 s on 4 vCPUs (AMD EPYC).", "r²SCAN single point (38 atoms, 96 k-points): 26 s on 16 vCPUs (AMD EPYC).", "r²SCAN single point with band energies (38 atoms, 24 k-points, bands at 75 k-points): 21 s on 16 vCPUs (AMD EPYC).", "r²SCAN single point with band energies (38 atoms, 24 k-points, bands at 5 k-points): 29 s on 4 vCPUs (AMD EPYC).", "r²SCAN+SOC single point with band energies, 6 runs (38 atoms, 24 k-points): from 17 s (bands at 5 k-points) to 2.4 min (bands at 59 k-points) on 16 vCPUs, summing to 8.6 min.", "Gaussian-process model of a hybrid's correction to the bands, 3 runs: 1 to 2 s each on 4 vCPUs (AMD EPYC), summing to 5 s.", "HSE06+SOC single point with band energies, 3 runs (38 atoms, 15 k-points, light settings): from 2.9 min (bands at 9 k-points) to 4.0 min (bands at 12 k-points) on 32 vCPUs (Intel Xeon), summing to 11 min.", "r²SCAN+SOC single point with band energies, 10 runs (38 atoms, 24 k-points): from 2.1 min (bands at 97 k-points) to 7.0 min (bands at 96 k-points) on 16 vCPUs (Intel Xeon), summing to 37 min.", "BoltzTraP2, band interpolation and Boltzmann transport, 3 runs (38 atoms, 14 bands): from 23 s (665 irreducible k-points) to 1.9 min (1,197 irreducible k-points) on 4 vCPUs (AMD EPYC), summing to 3.7 min.", "Together these used 19 vCPU-hours."]}}